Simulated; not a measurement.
{"series": "On amorphous HfF₄, one Hf atom takes one H after another", "what_changes": "their number", "about": "These values are gathered from the members' own records, and the series may have further members that aren't given here. A pair of members is compared in the methods that have both. The methods disagree on it if two put it in opposite orders, each by more than any stated margin, and it's otherwise too close to tell if one is within that margin. Signs are counted likewise. A percentage is null where the mean size is within the margin. Agreement between methods doesn't show that they're right.", "quantities": [{"quantity": "the energy to take up the last ligand from its acid, in eV", "methods_and_checks": ["A model of a step in thermal atomic layer etching. Materials and reagents are varied systematically, so this pair needn't be a known or workable etch. Each value is the energy of its equation's right side less the left, so a large positive one is a very unfavourable step. What isn't in square brackets is a gas. Each gas is the one written molecule, though some would condense or form dimers, as those of Al and Ga do strongly. Plane-wave PAW DFT, with no zero-point terms. Learned potentials proposed the structures, r²SCAN+rVV10 converged them, and any other method is a single point on those. RPBE has no dispersion term, so can put a state that dispersion binds, as it does a large adsorbed molecule, far too high. This sort missed our check against the temperatures at which chlorosilanes and TiCl₄ begin to etch fluoride powders, which tests only an order. Over 17 cases, the energy of an atom's whole removal from one flat face in r²SCAN+rVV10 put 28 of 38 like pairs (74%) in the measured order, where the mark was 75% and chance gives 50%. Those cases rest on seven slabs, and no other ligand or sort of surface was tested. With two or more ligands on the atom, one search alone can miss a far lower form. "], "members": [{"member": "1", "note": "[surface] + H₂ → [Hf with 1 H] + HF. With 1 H, 1 H lies under the surface, and no way there was calculated. So that state's energy isn't that of binding on top. Its own record lists a doubt.", "r²SCAN+rVV10": 1.99, "HSE06-D3(BJ)": 1.69, "rev-vdW-DF2": 1.81, "RPBE": 1.53, "ωB97M-V": 1.9}, {"member": "2", "note": "[Hf with 1 H] + H₂ → [Hf with 2 H] + HF. With 1 H, 1 H lies under the surface, and no way there was calculated. So that state's energy isn't that of binding on top. With 2 H, a form with a ligand on a neighbouring atom may lie lower. With 2 H, 1 H lies under the surface, and no way there was calculated. So that state's energy isn't that of binding on top. Its own record lists a doubt.", "r²SCAN+rVV10": 2.29, "HSE06-D3(BJ)": 2.01, "rev-vdW-DF2": 2.1, "RPBE": 1.86, "ωB97M-V": 2.19}, {"member": "3", "note": "[Hf with 2 H] + H₂ → [Hf with 3 H] + HF. With 2 H, a form with a ligand on a neighbouring atom may lie lower. With 2 H, 1 H lies under the surface, and no way there was calculated. So that state's energy isn't that of binding on top. With 3 H, a form with a ligand on a neighbouring atom may lie lower. With 3 H, 2 H lie under the surface, and no way there was calculated. So that state's energy isn't that of binding on top. With 3 H, 1 of the surface's own F has gone to a new site, and that state's energy includes this, on which the methods can differ much. Its own record lists a doubt.", "r²SCAN+rVV10": 2.08, "HSE06-D3(BJ)": 1.67, "rev-vdW-DF2": 1.86, "RPBE": 1.44, "ωB97M-V": 1.93}, {"member": "4", "note": "[Hf with 3 H] + H₂ → [Hf with 4 H] + HF. With 3 H, a form with a ligand on a neighbouring atom may lie lower. With 3 H, 2 H lie under the surface, and no way there was calculated. So that state's energy isn't that of binding on top. With 3 H, 1 of the surface's own F has gone to a new site, and that state's energy includes this, on which the methods can differ much. With 4 H, a form with a ligand on a neighbouring atom may lie lower. With 4 H, 2 H lie under the surface, and no way there was calculated. So that state's energy isn't that of binding on top. With 4 H, 1 of the surface's own F has gone to a new site, and that state's energy includes this, on which the methods can differ much. Its own record lists a doubt.", "r²SCAN+rVV10": 1.9, "HSE06-D3(BJ)": 1.59, "rev-vdW-DF2": 1.72, "RPBE": 1.43, "ωB97M-V": 1.83}], "agreement": {"margin": 0.03, "all methods but RPBE": {"on_each_member's_sign": {"agree": 4, "disagree": 0}, "on_each_pair's_order": {"agree": 5, "disagree": 0, "too_close_to_tell": 1}}, "all methods": {"on_each_member's_sign": {"agree": 4, "disagree": 0}, "on_each_pair's_order": {"agree": 4, "disagree": 1, "too_close_to_tell": 1}}, "HSE06-D3(BJ) against r²SCAN+rVV10": {"on_each_member's_sign": {"agree": 4, "disagree": 0}, "on_each_pair's_order": {"agree": 5, "disagree": 0, "too_close_to_tell": 1}, "mean_difference": -0.325, "mean_absolute_difference_as_percent_of_the_mean_size": 15.7, "mean_absolute_difference_in_changes_between_members_as_percent_of_their_mean_size": 31.7}, "rev-vdW-DF2 against r²SCAN+rVV10": {"on_each_member's_sign": {"agree": 4, "disagree": 0}, "on_each_pair's_order": {"agree": 6, "disagree": 0}, "mean_difference": -0.192, "mean_absolute_difference_as_percent_of_the_mean_size": 9.3, "mean_absolute_difference_in_changes_between_members_as_percent_of_their_mean_size": 10.3}, "ωB97M-V against r²SCAN+rVV10": {"on_each_member's_sign": {"agree": 4, "disagree": 0}, "on_each_pair's_order": {"agree": 5, "disagree": 0, "too_close_to_tell": 1}, "mean_difference": -0.103, "mean_absolute_difference_as_percent_of_the_mean_size": 5.0, "mean_absolute_difference_in_changes_between_members_as_percent_of_their_mean_size": 19.8}, "RPBE against r²SCAN+rVV10": {"on_each_member's_sign": {"agree": 4, "disagree": 0}, "on_each_pair's_order": {"agree": 4, "disagree": 1, "too_close_to_tell": 1}, "mean_difference": -0.5, "mean_absolute_difference_as_percent_of_the_mean_size": 24.2, "mean_absolute_difference_in_changes_between_members_as_percent_of_their_mean_size": 50.8}}}, {"quantity": "the energy for the atom to leave with its ligands, in eV", "methods_and_checks": ["A model of a step in thermal atomic layer etching. Materials and reagents are varied systematically, so this pair needn't be a known or workable etch. Each value is the energy of its equation's right side less the left, so a large positive one is a very unfavourable step. What isn't in square brackets is a gas. Each gas is the one written molecule, though some would condense or form dimers, as those of Al and Ga do strongly. Plane-wave PAW DFT, with no zero-point terms. Learned potentials proposed the structures, r²SCAN+rVV10 converged them, and any other method is a single point on those. RPBE has no dispersion term, so can put a state that dispersion binds, as it does a large adsorbed molecule, far too high. This sort missed our check against the temperatures at which chlorosilanes and TiCl₄ begin to etch fluoride powders, which tests only an order. Over 17 cases, the energy of an atom's whole removal from one flat face in r²SCAN+rVV10 put 28 of 38 like pairs (74%) in the measured order, where the mark was 75% and chance gives 50%. Those cases rest on seven slabs, and no other ligand or sort of surface was tested. With two or more ligands on the atom, one search alone can miss a far lower form. "], "members": [{"member": "1", "note": "[Hf with 1 H] → [vacancy] + HfHF₃. With 1 H, 1 H lies under the surface, and no way there was calculated. So that state's energy isn't that of binding on top. Its own record lists a doubt.", "r²SCAN+rVV10": 3.17, "HSE06-D3(BJ)": 2.99, "rev-vdW-DF2": 2.5, "RPBE": 1.16, "ωB97M-V": 3.15}, {"member": "2", "note": "[Hf with 2 H] → [vacancy] + HfH₂F₂. With 2 H, a form with a ligand on a neighbouring atom may lie lower. With 2 H, 1 H lies under the surface, and no way there was calculated. So that state's energy isn't that of binding on top. Its own record lists a doubt.", "r²SCAN+rVV10": 3.23, "HSE06-D3(BJ)": 3.13, "rev-vdW-DF2": 2.69, "RPBE": 1.48, "ωB97M-V": 3.15}, {"member": "3", "note": "[Hf with 3 H] → [vacancy] + HfH₃F. With 3 H, a form with a ligand on a neighbouring atom may lie lower. With 3 H, 2 H lie under the surface, and no way there was calculated. So that state's energy isn't that of binding on top. With 3 H, 1 of the surface's own F has gone to a new site, and that state's energy includes this, on which the methods can differ much. Its own record lists a doubt.", "r²SCAN+rVV10": 3.63, "HSE06-D3(BJ)": 3.75, "rev-vdW-DF2": 3.28, "RPBE": 2.36, "ωB97M-V": 3.56}, {"member": "4", "note": "[Hf with 4 H] → [vacancy] + HfH₄. With 4 H, a form with a ligand on a neighbouring atom may lie lower. With 4 H, 2 H lie under the surface, and no way there was calculated. So that state's energy isn't that of binding on top. With 4 H, 1 of the surface's own F has gone to a new site, and that state's energy includes this, on which the methods can differ much. Its own record lists a doubt.", "r²SCAN+rVV10": 4.36, "HSE06-D3(BJ)": 4.57, "rev-vdW-DF2": 4.14, "RPBE": 3.38, "ωB97M-V": 4.2}], "agreement": {"margin": 0.03, "all methods but RPBE": {"on_each_member's_sign": {"agree": 4, "disagree": 0}, "on_each_pair's_order": {"agree": 5, "disagree": 0, "too_close_to_tell": 1}}, "all methods": {"on_each_member's_sign": {"agree": 4, "disagree": 0}, "on_each_pair's_order": {"agree": 5, "disagree": 0, "too_close_to_tell": 1}}, "HSE06-D3(BJ) against r²SCAN+rVV10": {"on_each_member's_sign": {"agree": 4, "disagree": 0}, "on_each_pair's_order": {"agree": 6, "disagree": 0}, "mean_difference": 0.0125, "mean_absolute_difference_as_percent_of_the_mean_size": 4.2, "mean_absolute_difference_in_changes_between_members_as_percent_of_their_mean_size": 35.0}, "rev-vdW-DF2 against r²SCAN+rVV10": {"on_each_member's_sign": {"agree": 4, "disagree": 0}, "on_each_pair's_order": {"agree": 6, "disagree": 0}, "mean_difference": -0.445, "mean_absolute_difference_as_percent_of_the_mean_size": 12.4, "mean_absolute_difference_in_changes_between_members_as_percent_of_their_mean_size": 38.8}, "ωB97M-V against r²SCAN+rVV10": {"on_each_member's_sign": {"agree": 4, "disagree": 0}, "on_each_pair's_order": {"agree": 5, "disagree": 0, "too_close_to_tell": 1}, "mean_difference": -0.0825, "mean_absolute_difference_as_percent_of_the_mean_size": 2.3, "mean_absolute_difference_in_changes_between_members_as_percent_of_their_mean_size": 10.8}, "RPBE against r²SCAN+rVV10": {"on_each_member's_sign": {"agree": 4, "disagree": 0}, "on_each_pair's_order": {"agree": 6, "disagree": 0}, "mean_difference": -1.5, "mean_absolute_difference_as_percent_of_the_mean_size": 41.8, "mean_absolute_difference_in_changes_between_members_as_percent_of_their_mean_size": 89.9}}}, {"quantity": "the energy of the whole removal from this site, in eV", "methods_and_checks": ["A model of a step in thermal atomic layer etching. Materials and reagents are varied systematically, so this pair needn't be a known or workable etch. Each value is the energy of its equation's right side less the left, so a large positive one is a very unfavourable step. What isn't in square brackets is a gas. Each gas is the one written molecule, though some would condense or form dimers, as those of Al and Ga do strongly. Plane-wave PAW DFT, with no zero-point terms. Learned potentials proposed the structures, r²SCAN+rVV10 converged them, and any other method is a single point on those. RPBE has no dispersion term, so can put a state that dispersion binds, as it does a large adsorbed molecule, far too high. This sort missed our check against the temperatures at which chlorosilanes and TiCl₄ begin to etch fluoride powders, which tests only an order. Over 17 cases, the energy of an atom's whole removal from one flat face in r²SCAN+rVV10 put 28 of 38 like pairs (74%) in the measured order, where the mark was 75% and chance gives 50%. Those cases rest on seven slabs, and no other ligand or sort of surface was tested. With two or more ligands on the atom, one search alone can miss a far lower form. "], "members": [{"member": "1", "note": "[surface] + H₂ → [vacancy] + HfHF₃ + HF. Its own record lists a doubt.", "r²SCAN+rVV10": 5.15, "HSE06-D3(BJ)": 4.68, "rev-vdW-DF2": 4.31, "RPBE": 2.7, "ωB97M-V": 5.05}, {"member": "2", "note": "[surface] + 2 H₂ → [vacancy] + HfH₂F₂ + 2 HF. Its own record lists a doubt.", "r²SCAN+rVV10": 7.5, "HSE06-D3(BJ)": 6.83, "rev-vdW-DF2": 6.6, "RPBE": 4.88, "ωB97M-V": 7.25}, {"member": "3", "note": "[surface] + 3 H₂ → [vacancy] + HfH₃F + 3 HF. Its own record lists a doubt.", "r²SCAN+rVV10": 9.99, "HSE06-D3(BJ)": 9.11, "rev-vdW-DF2": 9.05, "RPBE": 7.19, "ωB97M-V": 9.59}, {"member": "4", "note": "[surface] + 4 H₂ → [vacancy] + HfH₄ + 4 HF. Its own record lists a doubt.", "r²SCAN+rVV10": 12.62, "HSE06-D3(BJ)": 11.53, "rev-vdW-DF2": 11.64, "RPBE": 9.65, "ωB97M-V": 12.07}], "agreement": {"margin": 0.03, "all methods but RPBE": {"on_each_member's_sign": {"agree": 4, "disagree": 0}, "on_each_pair's_order": {"agree": 6, "disagree": 0}}, "all methods": {"on_each_member's_sign": {"agree": 4, "disagree": 0}, "on_each_pair's_order": {"agree": 6, "disagree": 0}}, "HSE06-D3(BJ) against r²SCAN+rVV10": {"on_each_member's_sign": {"agree": 4, "disagree": 0}, "on_each_pair's_order": {"agree": 6, "disagree": 0}, "mean_difference": -0.778, "mean_absolute_difference_as_percent_of_the_mean_size": 8.8, "mean_absolute_difference_in_changes_between_members_as_percent_of_their_mean_size": 8.3}, "rev-vdW-DF2 against r²SCAN+rVV10": {"on_each_member's_sign": {"agree": 4, "disagree": 0}, "on_each_pair's_order": {"agree": 6, "disagree": 0}, "mean_difference": -0.915, "mean_absolute_difference_as_percent_of_the_mean_size": 10.4, "mean_absolute_difference_in_changes_between_members_as_percent_of_their_mean_size": 1.8}, "ωB97M-V against r²SCAN+rVV10": {"on_each_member's_sign": {"agree": 4, "disagree": 0}, "on_each_pair's_order": {"agree": 6, "disagree": 0}, "mean_difference": -0.325, "mean_absolute_difference_as_percent_of_the_mean_size": 3.7, "mean_absolute_difference_in_changes_between_members_as_percent_of_their_mean_size": 6.0}, "RPBE against r²SCAN+rVV10": {"on_each_member's_sign": {"agree": 4, "disagree": 0}, "on_each_pair's_order": {"agree": 6, "disagree": 0}, "mean_difference": -2.71, "mean_absolute_difference_as_percent_of_the_mean_size": 30.7, "mean_absolute_difference_in_changes_between_members_as_percent_of_their_mean_size": 7.0}}}, {"quantity": "the energy to take up the last ligand from another reagent, in eV", "methods_and_checks": ["A model of a step in thermal atomic layer etching. Materials and reagents are varied systematically, so this pair needn't be a known or workable etch. Each value is the energy of its equation's right side less the left, so a large positive one is a very unfavourable step. What isn't in square brackets is a gas. Each gas is the one written molecule, though some would condense or form dimers, as those of Al and Ga do strongly. Plane-wave PAW DFT, with no zero-point terms. Learned potentials proposed the structures, r²SCAN+rVV10 converged them, and any other method is a single point on those. RPBE has no dispersion term, so can put a state that dispersion binds, as it does a large adsorbed molecule, far too high. This sort missed our check against the temperatures at which chlorosilanes and TiCl₄ begin to etch fluoride powders, which tests only an order. Over 17 cases, the energy of an atom's whole removal from one flat face in r²SCAN+rVV10 put 28 of 38 like pairs (74%) in the measured order, where the mark was 75% and chance gives 50%. Those cases rest on seven slabs, and no other ligand or sort of surface was tested. With two or more ligands on the atom, one search alone can miss a far lower form. "], "members": [{"member": "1", "note": "[surface] + SiH₄ → [Hf with 1 H] + SiH₃F. With 1 H, 1 H lies under the surface, and no way there was calculated. So that state's energy isn't that of binding on top. Its own record lists a doubt.", "r²SCAN+rVV10": 0.83, "HSE06-D3(BJ)": 0.69, "rev-vdW-DF2": 0.71, "RPBE": 0.56, "ωB97M-V": 0.8}, {"member": "2", "note": "[Hf with 1 H] + SiH₄ → [Hf with 2 H] + SiH₃F. With 1 H, 1 H lies under the surface, and no way there was calculated. So that state's energy isn't that of binding on top. With 2 H, a form with a ligand on a neighbouring atom may lie lower. With 2 H, 1 H lies under the surface, and no way there was calculated. So that state's energy isn't that of binding on top. Its own record lists a doubt.", "r²SCAN+rVV10": 1.13, "HSE06-D3(BJ)": 1.01, "rev-vdW-DF2": 1.0, "RPBE": 0.89, "ωB97M-V": 1.09}, {"member": "3", "note": "[Hf with 2 H] + SiH₄ → [Hf with 3 H] + SiH₃F. With 2 H, a form with a ligand on a neighbouring atom may lie lower. With 2 H, 1 H lies under the surface, and no way there was calculated. So that state's energy isn't that of binding on top. With 3 H, a form with a ligand on a neighbouring atom may lie lower. With 3 H, 2 H lie under the surface, and no way there was calculated. So that state's energy isn't that of binding on top. With 3 H, 1 of the surface's own F has gone to a new site, and that state's energy includes this, on which the methods can differ much. Its own record lists a doubt.", "r²SCAN+rVV10": 0.93, "HSE06-D3(BJ)": 0.67, "rev-vdW-DF2": 0.76, "RPBE": 0.47, "ωB97M-V": 0.83}, {"member": "4", "note": "[Hf with 3 H] + SiH₄ → [Hf with 4 H] + SiH₃F. With 3 H, a form with a ligand on a neighbouring atom may lie lower. With 3 H, 2 H lie under the surface, and no way there was calculated. So that state's energy isn't that of binding on top. With 3 H, 1 of the surface's own F has gone to a new site, and that state's energy includes this, on which the methods can differ much. With 4 H, a form with a ligand on a neighbouring atom may lie lower. With 4 H, 2 H lie under the surface, and no way there was calculated. So that state's energy isn't that of binding on top. With 4 H, 1 of the surface's own F has gone to a new site, and that state's energy includes this, on which the methods can differ much. Its own record lists a doubt.", "r²SCAN+rVV10": 0.75, "HSE06-D3(BJ)": 0.59, "rev-vdW-DF2": 0.62, "RPBE": 0.45, "ωB97M-V": 0.73}], "agreement": {"margin": 0.03, "all methods but RPBE": {"on_each_member's_sign": {"agree": 4, "disagree": 0}, "on_each_pair's_order": {"agree": 5, "disagree": 0, "too_close_to_tell": 1}}, "all methods": {"on_each_member's_sign": {"agree": 4, "disagree": 0}, "on_each_pair's_order": {"agree": 4, "disagree": 1, "too_close_to_tell": 1}}, "HSE06-D3(BJ) against r²SCAN+rVV10": {"on_each_member's_sign": {"agree": 4, "disagree": 0}, "on_each_pair's_order": {"agree": 5, "disagree": 0, "too_close_to_tell": 1}, "mean_difference": -0.17, "mean_absolute_difference_as_percent_of_the_mean_size": 18.7, "mean_absolute_difference_in_changes_between_members_as_percent_of_their_mean_size": 35.5}, "rev-vdW-DF2 against r²SCAN+rVV10": {"on_each_member's_sign": {"agree": 4, "disagree": 0}, "on_each_pair's_order": {"agree": 6, "disagree": 0}, "mean_difference": -0.137, "mean_absolute_difference_as_percent_of_the_mean_size": 15.1, "mean_absolute_difference_in_changes_between_members_as_percent_of_their_mean_size": 12.1}, "ωB97M-V against r²SCAN+rVV10": {"on_each_member's_sign": {"agree": 4, "disagree": 0}, "on_each_pair's_order": {"agree": 5, "disagree": 0, "too_close_to_tell": 1}, "mean_difference": -0.0475, "mean_absolute_difference_as_percent_of_the_mean_size": 5.2, "mean_absolute_difference_in_changes_between_members_as_percent_of_their_mean_size": 20.2}, "RPBE against r²SCAN+rVV10": {"on_each_member's_sign": {"agree": 4, "disagree": 0}, "on_each_pair's_order": {"agree": 4, "disagree": 1, "too_close_to_tell": 1}, "mean_difference": -0.317, "mean_absolute_difference_as_percent_of_the_mean_size": 34.9, "mean_absolute_difference_in_changes_between_members_as_percent_of_their_mean_size": 55.6}}}, {"quantity": "the energy of the whole removal from this site by that reagent, in eV", "methods_and_checks": ["A model of a step in thermal atomic layer etching. Materials and reagents are varied systematically, so this pair needn't be a known or workable etch. Each value is the energy of its equation's right side less the left, so a large positive one is a very unfavourable step. What isn't in square brackets is a gas. Each gas is the one written molecule, though some would condense or form dimers, as those of Al and Ga do strongly. Plane-wave PAW DFT, with no zero-point terms. Learned potentials proposed the structures, r²SCAN+rVV10 converged them, and any other method is a single point on those. RPBE has no dispersion term, so can put a state that dispersion binds, as it does a large adsorbed molecule, far too high. This sort missed our check against the temperatures at which chlorosilanes and TiCl₄ begin to etch fluoride powders, which tests only an order. Over 17 cases, the energy of an atom's whole removal from one flat face in r²SCAN+rVV10 put 28 of 38 like pairs (74%) in the measured order, where the mark was 75% and chance gives 50%. Those cases rest on seven slabs, and no other ligand or sort of surface was tested. With two or more ligands on the atom, one search alone can miss a far lower form. "], "members": [{"member": "1", "note": "[surface] + SiH₄ → [vacancy] + HfHF₃ + SiH₃F. Its own record lists a doubt.", "r²SCAN+rVV10": 4.0, "HSE06-D3(BJ)": 3.68, "rev-vdW-DF2": 3.21, "RPBE": 1.72, "ωB97M-V": 3.95}, {"member": "2", "note": "[surface] + 2 SiH₄ → [vacancy] + HfH₂F₂ + 2 SiH₃F. Its own record lists a doubt.", "r²SCAN+rVV10": 5.19, "HSE06-D3(BJ)": 4.83, "rev-vdW-DF2": 4.4, "RPBE": 2.93, "ωB97M-V": 5.04}, {"member": "3", "note": "[surface] + 3 SiH₄ → [vacancy] + HfH₃F + 3 SiH₃F. Its own record lists a doubt.", "r²SCAN+rVV10": 6.52, "HSE06-D3(BJ)": 6.12, "rev-vdW-DF2": 5.75, "RPBE": 4.28, "ωB97M-V": 6.28}, {"member": "4", "note": "[surface] + 4 SiH₄ → [vacancy] + HfH₄ + 4 SiH₃F. Its own record lists a doubt.", "r²SCAN+rVV10": 7.99, "HSE06-D3(BJ)": 7.54, "rev-vdW-DF2": 7.24, "RPBE": 5.75, "ωB97M-V": 7.65}], "agreement": {"margin": 0.03, "all methods but RPBE": {"on_each_member's_sign": {"agree": 4, "disagree": 0}, "on_each_pair's_order": {"agree": 6, "disagree": 0}}, "all methods": {"on_each_member's_sign": {"agree": 4, "disagree": 0}, "on_each_pair's_order": {"agree": 6, "disagree": 0}}, "HSE06-D3(BJ) against r²SCAN+rVV10": {"on_each_member's_sign": {"agree": 4, "disagree": 0}, "on_each_pair's_order": {"agree": 6, "disagree": 0}, "mean_difference": -0.382, "mean_absolute_difference_as_percent_of_the_mean_size": 6.5, "mean_absolute_difference_in_changes_between_members_as_percent_of_their_mean_size": 3.2}, "rev-vdW-DF2 against r²SCAN+rVV10": {"on_each_member's_sign": {"agree": 4, "disagree": 0}, "on_each_pair's_order": {"agree": 6, "disagree": 0}, "mean_difference": -0.775, "mean_absolute_difference_as_percent_of_the_mean_size": 13.1, "mean_absolute_difference_in_changes_between_members_as_percent_of_their_mean_size": 1.1}, "ωB97M-V against r²SCAN+rVV10": {"on_each_member's_sign": {"agree": 4, "disagree": 0}, "on_each_pair's_order": {"agree": 6, "disagree": 0}, "mean_difference": -0.195, "mean_absolute_difference_as_percent_of_the_mean_size": 3.3, "mean_absolute_difference_in_changes_between_members_as_percent_of_their_mean_size": 7.2}, "RPBE against r²SCAN+rVV10": {"on_each_member's_sign": {"agree": 4, "disagree": 0}, "on_each_pair's_order": {"agree": 6, "disagree": 0}, "mean_difference": -2.25, "mean_absolute_difference_as_percent_of_the_mean_size": 38.1, "mean_absolute_difference_in_changes_between_members_as_percent_of_their_mean_size": 1.1}}}]}